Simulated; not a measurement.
{"formula": "Sr4CdTl3", "space_group": "I4/mmm", "property": "electric field gradients and quadrupole couplings", "method": {"name": "r²SCAN", "program": "dft", "known_error": "In our tests on 74 crystals, 83 quadrupole couplings of various elements lay typically 10% from the measured ones, and within 25% four times in five, though small ones can be far off."}, "notes": ["The gradients are for atoms at rest. Vzz is the tensor's principal value of largest size. A coupling is the size of eQVzz/h, for the isotope's tabulated quadrupole moment Q (Stone, IAEA, INDC(NDS)-0833, 2021). A site's number counts its element's sites in the structure's order.", "Spin–orbit coupling is left out, which can move the gradients at and beside Tl. In our tests it moved some heavy elements' by next to nothing, and Bi's in Bi₂Se₃ by over half.", "We haven't compared a gradient at Tl1 and Tl2 with measurement, so the known error doesn't cover it."], "caution": "Some of these results are doubtful; see the notes after them.", "structure": {"cell": {"a": 5.766, "c": 16.086}, "sites": [["Sr", "8g", 0, 0.5, 0.124], ["Cd", "2a", 0, 0, 0], ["Tl", "2b", 0, 0, 0.5], ["Tl", "4e", 0, 0, 0.2503]], "relaxed_in": "r²SCAN", "starting_structure": "a calculated one from the Alexandria database"}, "values": {"sites": {"Sr": {"Vzz_1e21_V_per_m2": -0.79, "asymmetry": 0.54, "Vzz_axis": "at right angles to c", "isotope": "87Sr", "quadrupole_coupling_size_MHz": 5.86, "highest_NQR_line_MHz": 0.953}, "Cd": {"Vzz_1e21_V_per_m2": -0.43, "asymmetry": 0.0}, "Tl1": {"Vzz_1e21_V_per_m2": 15.6, "asymmetry": 0.0}, "Tl2": {"Vzz_1e21_V_per_m2": -5.6, "asymmetry": 0.0}}}, "ground_state": {"method": "r²SCAN", "program": "dft", "energy_above_hull_meV_per_atom": 0, "magnetic_order": "none"}, "notes_on_the_results": {"notes": ["At Sr, a coarser mesh of k-points changes the gradient by 6%.", "At Cd, Tl1 and Tl2, a coarser mesh of k-points may change the gradient by up to a quarter, or by 0.04 × 10²¹ V/m² where it is small."]}, "run_times": {"this_property": ["r²SCAN single point with electric field gradients (8 atoms, 1,600 k-points): 26 s on 16 vCPUs (Intel Xeon).", "r²SCAN single point with electric field gradients (8 atoms, 800 k-points): 46 s on 4 vCPUs (Intel Xeon).", "Together these used 10 vCPU-minutes."]}}